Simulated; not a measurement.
{"formula": "HfCo4Ag", "space_group": "F-43m", "property": "optical response and colour of a metal", "method": {"name": "r²SCAN", "program": "dft", "known_error": "In our tests on 21 metals, its reflectance near 633 nm missed the measured one by 4 percentage points in the median, but by 19 to 28 in copper, TiN and AuAl₂, and in an earlier test by 38 in VN."}, "notes": ["The spectrum is that of independent particles, without local fields or spin–orbit coupling. The free electrons' damping isn't calculated, but taken as 0.1 eV. The transitions between bands are smeared by 0.1 eV, and their lifetimes, which would smooth peaks and dips, are left out.", "A reflectance is a flat surface's at normal incidence, and the colour is that of its mirror reflection in daylight. They and ε are means over polarisations. The film is free-standing and has that mean ε, and the sunlight is AM1.5G. The sphere is far smaller than the wavelength, and a value for a range is a mean over photon energy.", "These are the figures of the magnetic order that is given, and can change much with that order. The plasma energy and colour can be far off if the moments are false.", "The lowest plasmon is taken as the first energy at which ε₁ rises through zero with an ε₂ under 2, or under 5 if that zero is sharp. The strongest peak of energy loss can lie far higher. Over 8 eV ε₁ often grazes zero, so the plasmon can be many eV wide, and another zero could have counted. Its energy hasn't been tested against measurement.", "The remaining notes are on the crystal's structure and ground state.", "r²SCAN puts the magnetic metals Cr, Fe and Co too low in energy beside many of their compounds, so one that has been made can seem unstable, most of all where that element is among its competing phases.", "r²SCAN can give a metal moments that are too large, or that the real one lacks, and can choose the wrong order."], "values": {"unscreened_plasma_energy_of_free_electrons_eV": 4.06, "lowest_plasmon_eV": 8.9, "interband_onset_eV": null, "reflectance_percent": {"450 nm": 53, "550 nm": 56, "633 nm": 62, "650 nm": 63}, "permittivity_at_633_nm": {"ε1": -7.4, "ε2": 20}, "interband_ε2": {"0.5 eV": 67, "0.75 eV": 75, "1 eV": 63, "1.25 eV": 27, "1.5 eV": 35, "2 eV": 20, "3 eV": 14, "5 eV": 8.8}, "plasmonic_quality_−ε1/ε2_at_633_nm": 0.36, "colour_CIELAB": {"L*": 80, "a*": 4, "b*": 4, "C*": 6}, "sunlight_absorbed_by_an_opaque_piece_percent": 37, "daylight_through_a_10_nm_film_percent": 25, "absorption_of_a_small_sphere_in_water_um2_per_um3": {"400 to 700 nm": 16, "700 to 1350 nm": 4.0}, "mean_interband_ε2_from_800_to_2500_nm": 52}, "structure": {"cell": {"a": 6.829}, "sites": [["Hf", "4a", 0, 0, 0], ["Co", "16e", 0.6257, 0.6257, 0.6257], ["Ag", "4c", 0.25, 0.25, 0.25]], "relaxed_in": "r²SCAN", "starting_structure": "a calculated one from the Alexandria database"}, "ground_state": {"method": "r²SCAN", "program": "dft", "energy_above_hull_meV_per_atom": 90, "magnetic_order": "ferromagnetic"}, "notes_on_the_results": {"notes": ["The mean ε₁ first rises through zero at 0.60 eV, but with an ε₂ of 69 that is too damped to count as a plasmon. The lowest zero that is sharp, or has little loss, is the plasmon at 8.90 eV.", "The mean ε₂ of the transitions between bands is already over 1 at 0.3 eV, the lowest energy that is looked at, so no onset is given. A clear window, in which it stays under 1 just above the plasmon, is looked for only where the plasmon lies under 5 eV.", "The absorption of a small sphere of it in water has no strong, clear peak between 0.5 and 5 eV, but rises to 60 μm² per μm³ by 5 eV. The sphere's plasmon needs ε₁ near −3.5 and a small ε₂."]}, "run_times": {"this_property": ["r²SCAN single point with independent-particle optics (6 atoms, 10×10×10 k-mesh, 111 bands, k·p interpolation between the k-points, spin-polarised): 73 s on 4 vCPUs (AMD EPYC)."]}}